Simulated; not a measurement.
{"formula": "Hf4C3N", "space_group": "Pm-3m", "property": "orbital make-up of the electronic states", "method": {"name": "r²SCAN, with Löwdin's projections of the states", "program": "our DFT code", "known_error": "In our tests on 61 crystals, our DFT code and VASP agreed within 0.05 eV on a centre and 1 point on a share nine times in ten, but another choice of orbitals often changes a share by 10 to 60% of itself, and typically moves a centre by 0.1 eV, or by 0.3 for an early metal's d and 0.7 for a metal's p."}, "notes": ["Our DFT code projects the states on free atoms' orbitals, made orthogonal by Löwdin's method, and our own script averages over energy, so counts and shares are approximate.", "A shell's centre is the mean energy of the middle 80% of its filled states, over all its element's atoms, and its marks are the means around their 10% and 90% points. Its count includes its share of the bonds, so a formally empty shell has one too.", "What a shell has below the lowest energy that is counted, as in the 2s bands of N, O and F, is left out, so its count can be short.", "Energies are from the Fermi level, and states are counted down to −12 eV. A shell may have gaps between its marks, so its centre is a mean and needn't be a level. Weight in a distant band can pull a mark far out, and the centre too.", "Densities of states are of both spins, and are converged to about 5%, except beside narrow peaks and in dips. Those at the Fermi level are averaged over about 0.1 eV, so beside a steep edge they take in its tail.", "The rest of the states lies in shells that aren't named, such as most elements' outer s, or in no orbital, as between the atoms. Most metals' empty p shells aren't projected on, so their neighbours' counts and shares take in part of that weight.", "These states are calculated without spin–orbit coupling, which would split Hf 5d."], "structure": {"cell": {"a": 4.612}, "sites": [["Hf", "1a", 0, 0, 0], ["Hf", "3c", 0, 0.5, 0.5], ["C", "3d", 0.5, 0, 0], ["N", "1b", 0.5, 0.5, 0.5]], "relaxed_in": "r²SCAN", "starting_structure": "a calculated one from the Alexandria database"}, "values": {"filled_shells": {"Hf 5d": {"electrons_per_atom": 2.6, "centre_eV": -4.2, "lower_mark_eV": -9.4, "upper_mark_eV": -1.8}, "C 2p": {"electrons_per_atom": 3.4, "centre_eV": -3.46, "lower_mark_eV": -5.4, "upper_mark_eV": -1.7}, "N 2p": {"electrons_per_atom": 4.1, "centre_eV": -5.03, "lower_mark_eV": -6.5, "upper_mark_eV": -3.3}}, "states_at_the_fermi_level_per_eV_per_atom": 0.16, "mean_states_per_eV_per_atom_in_ranges_from_the_fermi_level": {"−1.5 to 0 eV": 0.12, "−0.3 to 0 eV": 0.16, "0 to 0.3 eV": 0.18, "0 to 1.5 eV": 0.23}, "shares_at_the_fermi_level_percent": {"Hf 5d": 60, "C 2p": 30, "N 2p": 6, "the rest": 4}, "states_at_the_fermi_level_per_eV_per_atom_of_its_element": {"Hf 5d": 0.19, "C 2p": 0.13, "N 2p": 0.071}}, "ground_state": {"method": "r²SCAN", "program": "our DFT code", "energy_above_hull_meV_per_atom": 2, "magnetic_order": "none"}, "notes_on_the_results": {"notes": ["Within 1.5 eV of the Fermi level the density of states, per eV and atom and averaged over about 0.1 eV, is highest (0.30) at the upper end of that range. Within 1.5 eV of the Fermi level it is lowest (0.080) at −1.10 eV."]}, "run_times": {"this_property": ["Our DFT code, r²SCAN single point with density of states (8 atoms, 8×8×8 k-mesh, 14×14×14 k-mesh for the density of states): 15 s on 4 vCPUs (AMD EPYC)."]}}